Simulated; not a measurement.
{"formula": "Na2PtO2", "space_group": "Immm", "property": "band gap under pressure", "method": {"name": "r²SCAN, from cells of slightly less and more volume with the shape and atoms relaxed, at 0 K", "program": "dft", "known_error": "In our tests of r²SCAN on nine mostly stiff crystals without moments, the gap's dE/d ln V was on average 1.0 eV from the measured one and its dE/dP 7 meV per GPa, though a soft crystal's error per GPa can be many times that."}, "notes": ["The slopes leave out spin–orbit coupling, which can change them.", "The remaining notes are on the crystal's structure and ground state.", "In our tests on compounds of Rh, Ir, Pd, Pt or Au with oxygen or a halogen, the gap in r²SCAN was typically 30 to 50% narrower than HSE06's, which may itself be too wide."], "caution": "Some of these results are doubtful; see the notes after them.", "values": {"gap_slope_with_pressure_meV_per_GPa": 27.5, "gap_slope_with_log_volume_eV": -2.07, "least_direct_gap_slope_with_log_volume_eV": -0.63, "hydrostatic_bulk_modulus_GPa": 75.4}, "structure": {"cell": {"a": 3.138, "b": 4.571, "c": 9.428}, "sites": [["Na", "4i", 0, 0, 0.3237], ["Pt", "2a", 0, 0, 0], ["O", "4j", 0.5, 0, 0.1401]], "relaxed_in": "r²SCAN", "starting_structure": "a measured one from the Crystallography Open Database"}, "ground_state": {"method": "r²SCAN", "program": "dft", "energy_above_hull_meV_per_atom": 0, "band_gap_eV": 1.98, "band_gap_with_spin_orbit_eV": 1.99, "magnetic_order": "none"}, "notes_on_the_results": {"notes": ["With 2% less and more volume (steps of 0.02 in ln V), and the shape and atoms relaxed, the pressure changes by +1.57 and −1.44 GPa, which is a bulk modulus of 75.4 GPa. Each 1% of volume changes a by 0.16%, b by 0.41% and c by 0.42%.", "The r²SCAN gap changes by +41 meV when squeezed and by −41 meV when stretched, so dE/d ln V is −2.07 eV and dE/dP is 27.5 meV per GPa.", "The least direct gap changes by +12 meV when squeezed and by −13 meV when stretched, so its dE/d ln V is −0.63 eV and its dE/dP is 8.3 meV per GPa.", "A slope of under 1 eV in the volume is within the method's error, so even its sign is unsure."]}, "run_times": {"this_property": ["r²SCAN relaxation in a fixed cell, 6 runs (5 atoms, 540 k-points): from 9 s (1 step) to 14 s (4 steps) on 4 vCPUs (AMD EPYC), summing to 69 s.", "r²SCAN single point with band energies, 3 runs (5 atoms, 128 k-points, bands at 81 k-points): 6 to 8 s each on 4 vCPUs (AMD EPYC), summing to 21 s.", "Together these used 6.0 vCPU-minutes."]}}